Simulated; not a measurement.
{"formula": "SrAu3Ge", "space_group": "P4/nmm", "property": "Bader charges", "method": {"name": "r²SCAN, with Bader's analysis of the density", "program": "our DFT code", "known_error": "In our tests on over 100 crystals, our DFT code's and VASP's mean charges of an element differed by 0.01 e in the median, and by about 0.3 e at most, in perchlorates, where our DFT code's match a calculation with all the electrons."}, "notes": ["Sites are numbered by element in the order of the structure's list, and are given only where an element's atoms differ by 0.05 e or more.", "A Bader charge is not an oxidation state: in a salt it's usually smaller, and in an alloy it also counts how the atoms share the space.", "Our own script averages the atoms' charges, and gives any maximum of the density on a bond between two like atoms of a non-metal or metalloid to those atoms.", "Electrons between the atoms, as in an electride, count as an atom's unless the density has a maximum there.", "The values leave out spin–orbit coupling."], "values": {"mean_charges_e": {"Sr": 1.5, "Au": -0.57, "Ge": 0.21}, "charges_of_unlike_sites_e": {"Au1": -0.69, "Au2": -0.51}, "mean_basin_volumes_Å3": {"Sr": 19.0, "Au": 24.8, "Ge": 17.4}}, "structure": {"origin_choice": 2, "cell": {"a": 6.306, "c": 5.568}, "sites": [["Sr", "2a", 0.75, 0.25, 0], ["Au", "2c", 0.25, 0.25, 0.1756], ["Au", "4e", 0, 0, 0.5], ["Ge", "2c", 0.25, 0.25, 0.7309]], "relaxed_in": "r²SCAN", "starting_structure": "a measured one from the Crystallography Open Database"}, "ground_state": {"method": "r²SCAN", "program": "our DFT code", "energy_above_hull_meV_per_atom": 0, "magnetic_order": "none"}, "run_times": {"this_property": ["Our DFT code, r²SCAN single point with Bader charges (10 atoms, 384 k-points): 24 s on 4 vCPUs (AMD EPYC)."]}}